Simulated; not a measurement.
{"formula": "TaAsO4", "space_group": "Pc", "property": "effective masses", "method": {"name": "r²SCAN without spin–orbit coupling or phonons, as the bare bands' conductivity masses, averaged over each edge's carriers at 300 K", "program": "The DFT code and BoltzTraP2 26.3.1", "known_error": "In our tests against HSE06 with spin–orbit coupling, r²SCAN's mean masses were 8% off for the electrons of 12 semiconductors and 13% off for the holes of nine, which were mostly too light."}, "notes": ["A carrier's mass is the harmonic mean over directions.", "The distance to the next band is the least at one k-point, among the states within 0.1 eV of the edge.", "Spin–orbit coupling on its heavy atoms can change the masses markedly.", "Coordinates of k are in the reciprocal axes of the conventional cell.", "The remaining notes are on the crystal's structure and ground state.", "In a wide-gap oxide of Ti, V, Nb, Ta, Mo or W, the gap in r²SCAN is typically 0 to 15% below the measured edge of absorption, by our tests."], "structure": {"cell": {"a": 5.088, "b": 5.487, "c": 5.664, "beta": 101.32}, "sites": [["Ta", "2a", 0, 0.1617, 0], ["As", "2a", 0.4491, 0.3128, 0.5868], ["O", "2a", 0.238, 0.1119, 0.7232], ["O", "2a", 0.2455, 0.4212, 0.109], ["O", "2a", 0.7094, 0.3632, 0.85], ["O", "2a", 0.8493, 0.1043, 0.2781]], "relaxed_in": "r²SCAN", "starting_structure": "a calculated one from the Materials Project"}, "values": {"electron_mass_mₑ": 1.5, "electron_masses_by_direction_mₑ": {"at 7° from a": 1.1, "at 7° from the normal to the ab plane": 1.2, "along b": 5.3}, "electron_density_of_states_mass_mₑ": 2.7, "effective_density_of_conduction_states_at_300_K_per_cm3": 1.1e+20, "conduction_bottom_at": "near k = (0.52, 0.5, −0.31)", "distance_to_the_next_conduction_band_eV": 0.16, "hole_mass_mₑ": 1.5, "hole_masses_by_direction_mₑ": {"at 4° from [10−1]": 0.75, "at 3° from [101]": 1.9, "along b": 8.4}, "hole_density_of_states_mass_mₑ": 2.3, "effective_density_of_valence_states_at_300_K_per_cm3": 8.7e+19, "valence_top_at": "zone-boundary point k = (0.5, 0.5, 0)", "distance_to_the_next_valence_band_eV": 0.56}, "ground_state": {"method": "r²SCAN", "program": "dft", "energy_above_hull_meV_per_atom": 59, "magnetic_order": "none"}, "notes_on_the_results": {"notes": ["The remaining notes are on the crystal's structure and ground state.", "Another structure of this formula, one built by analogy with a form of BiTaO₄, in space group P-1, lies 35 meV per atom below the crystal."]}, "run_times": {"this_property": ["r²SCAN single point with band energies, 2 runs (12 atoms, 60 k-points): 11 s (bands at 1 k-point) and 36 s (bands at 105 k-points) on 4 vCPUs (AMD EPYC).", "r²SCAN single point with band energies, 4 runs (12 atoms, 60 k-points): from 12 s (bands at 291 k-points) to 20 s (bands at 261 k-points) on 16 vCPUs, summing to 64 s.", "BoltzTraP2, band interpolation and Boltzmann transport (12 atoms, 3 bands, 617 irreducible k-points): 6 s on 4 vCPUs (Intel Xeon).", "Together these used 21 vCPU-minutes."]}}